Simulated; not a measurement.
{"title": "Selective deposition: MoO₂Cl₂ [dichlorodioxomolybdenum] on a layer of the inhibitor Si(nPr)Cl₃ [trichloro(propyl)silane] on amorphous Si₃N₄ with 4.3 NH₂ and 4.3 NH per nm²", "layer": {"each_molecule_binds_by": "Si(nPr)Cl₃ + H* → SiC₃H₇Cl₂* + HCl", "molecules_in_the_full_cell": 3, "molecules_per_nm2": 2.6, "note": "The layer is taken as given here, whether or not it would form and last at a process's temperature."}, "notation": "A star marks what is bound to the surface, and an inhibitor's group is written as its formula in square brackets.", "series": [{"series": "Selective deposition: MoO₂Cl₂ [dichlorodioxomolybdenum] on a layer of Si(nPr)Cl₃ [trichloro(propyl)silane] on each surface", "what_changes": "the surface"}, {"series": "Selective deposition: each precursor on a layer of Si(nPr)Cl₃ [trichloro(propyl)silane] on amorphous Si₃N₄ with 4.3 NH₂ and 4.3 NH per nm²", "what_changes": "the precursor"}, {"series": "Selective deposition: MoO₂Cl₂ [dichlorodioxomolybdenum] on a layer of each inhibitor on amorphous Si₃N₄ with 4.3 NH₂ and 4.3 NH per nm²", "what_changes": "the inhibitor"}], "method": {"slab": "The slab was cut from a glass that learned NEP potentials quenched from the melt, and that r²SCAN+rVV10 relaxed to zero stress. Its lower part is held, and the cut bonds there are capped with H. The learned PET-MAD-S 1.6 annealed both the glass and the slab's top, and r²SCAN+rVV10 then chose among several forms. Learned potentials proposed the layer's packing. For this record DFT relaxed all but the 39 held atoms of the slab's 141 (Si₃₄C₉H₄₆N₄₆Cl₆), in a periodic cell of 10.73 by 10.87 Å at 87° (1.16 nm²) that is 27.5 Å high. Those atoms and that height are the full layer's.", "dft": "Plane-wave PAW DFT, with a cutoff of 540 eV (around which the plane waves fade out), the Γ point alone, Gaussian smearing of 0.01 eV and a dipole correction. Each gas is one molecule in a box, at the same cutoff. Structures were converged on r²SCAN+rVV10's own forces, to 0.05 eV/Å, or at worst 0.1, unless a doubt says otherwise, by our optimiser, in which a learned potential only chooses the next point. Each energy is then a single point with a search for lower electronic states, magnetic ones included. The values in HSE06-D3(BJ), optB88-vdW and rev-vdW-DF2 are such single points on r²SCAN+rVV10's structures, and not those methods' own minima or saddles.", "search": "The structures were proposed by the potential PET-MAD (PET-MAD-S 1.6, learned from r²SCAN without spin), with D3(BJ) added. For binding, the whole precursor was dropped on the layer from up to 32 starts, and the lowest were briefly annealed with the layer. A reaction's own start counts as bound too, unless the potential's way in to it has a hump that would hinder it. A lower start behind such a hump is noted, or listed as a reaction if it binds by over 1.8 eV. Each search's energies count from the lowest, in DFT, of a few forms of the layer alone, among them any lower one that it had itself made. These reactions were searched, unless a note says otherwise: up to three sorts with the face itself, at the roomiest places that the layer leaves, and the likeliest of a few sorts of attack on the inhibitor. For each, the precursor was lowered into the layer from up to 32 starts, held with its bonds half made, and annealed. The lowest structures were climbed to saddles, or scanned along those bonds. Where the top was low, the precursor was also drawn back out by stages, to look for a higher point on its way in. DFT then converged the best path's top and its products, but didn't follow the path between them. A saddle has a negative curvature in DFT along the reacting bonds, and may have soft unstable motions besides. Where none was reached, the top is a structure that springs held, without the springs' energy, which can lie above or below the true saddle. Where the way in has a top too, the values are for the one whose free energy at 500 K is estimated to be higher, and each rate takes whichever is higher by its own method and temperature. A second learned potential also annealed some of the best structures, and its structure is used where DFT found that clearly lower. A lower pose or path, or another reaction altogether, may exist.", "states": "All of these are r²SCAN+rVV10's, unless a key names another method. An atom's number is its place in the cell, and a bonded neighbour is any atom within about 1.3 times the sum of the covalent radii, which at a saddle can be a mere contact. Energies count from the surface before the step, with any arriving gas far away. A slab's gap and edges are those of the whole thin slab at its k-points, surface states and underside included, so they aren't the material's own. The dipole is the whole cell's, and is positive where its positive end is on top. The room above a site is the mean distance to the inhibitors' nearest heavy atom from points 1.5, 3 and 4.5 Å above it, each counted up to 6 Å. Positions are those of the precursor and the atoms that hold it, with the vacuum along +z.", "rates": "Rates are by transition-state theory, from each named method's energies on r²SCAN+rVV10's structures, with a value for each temperature. The spread is the range of the methods' logarithms. rev-vdW-DF2 and optB88-vdW are close kin, so their agreement shows little. Gases are ideal, with their translation, rigid rotation, symmetry number and spin. Estimated vibrations come from a rule of ours, which turns a gas's rigid motions into soft vibrations and is fitted to calculated ones, so their prefactors are only typical ones. On 919 calculated states, most of them outside that fit, it misses the free energy's thermal part by 12% on average (about 13-fold in a rate at 280 °C), and by far more with bulky ligands, so it's shifted to match a like calculated state where there is one. Every site is taken to cover 0.2 nm², to match the calculated one, to ignore its neighbours and to trap each molecule that strikes it while it's empty. Desorption follows from that by detailed balance. “At once” marks a constant over kT/h, about 10¹³ s⁻¹, where this theory fails and no spread is given. A reaction's rate is how fast an unreacted site is converted for good, if that were its only reaction. A product can fall back until its by-product leaves, or until a further step uses it up, which is assumed to take a second. Only the time that a site spends unreacted is counted, so a rate can exceed that step's. The rate includes the wait for a molecule, so it can't exceed the collisions, and methods that all reach that limit may still differ on the barrier. Tunnelling, other conformers and a weakly bound molecule's free gliding are left out, so the spread isn't the whole error. These are single steps on an ideal face, and not rates of growth."}, "known_errors": ["This method's transition states missed our check against measurements: r²SCAN+rVV10 put 18 of 19, mostly of small molecules on silicon and metals, lower against the gas than experiments do, and was off by 0.38 eV on average (76% of their mean size, or 3.7 decades in a rate at 250 °C), and rev-vdW-DF2 by 0.30 eV (59%). A second check judged r²SCAN+rVV10's mean errors by pass marks that we fixed beforehand. Its measurements are mostly of small molecules, and its desorptions mostly of weakly bound ones, near 200 K. The 55 free-energy barriers to desorption from metals were 22% off, mostly too high, which passes, but is no better than guessing one value for all (rev-vdW-DF2 was 30% off, mostly too low, and misses). Without Au and Ag r²SCAN+rVV10's error is 32%, which would miss. The 31 on bare oxides and graphite were 18% off, which passes (rev-vdW-DF2 was 29% off, and misses). The 20 prefactors of desorption were 1.5 decades off, mostly too high, which only just passes, but is no better than guessing one value for all. The 16 free-energy barriers to a first reaction on metals were 26% off, mostly too low, which misses (rev-vdW-DF2 was 26% off, mostly too low, and misses). The 14 free-energy barriers to a layer's decomposition on metals were 51% off, mostly too high, which misses, and is no better than guessing one value for all (rev-vdW-DF2 was 50% off, and misses). The worst was four times too high, in a perfect layer that left its fragments no free site, and 3 more layers gave no value. The 10 chances that a precursor reacts at a collision were 4.2 decades off, too high in 8, which misses, and is no better than guessing one value for all (rev-vdW-DF2 was 4.0 decades off, too high in 8, and misses). About half of those references are our estimates from the dose that saturates a face, whereas the calculation is for its best site. The 12 chances that H₂ or CH₄ reacts at a collision with a metal were 1.6 decades off, too high in 12, which passes (rev-vdW-DF2 was 1.0 decades off, too high in 10, and passes). The 43 full layers' densities were 27% off, which misses. On metals the outcome was right for 42 of 43 molecules that react on heating, and 18 of 27 that leave whole, which misses. Another 5 of its slowest cases hadn't ended. No rate was checked for a precursor of Mo, Ru or Hf, on a native oxide, or for any precursor on a layer.", "The layer is one packing in a small periodic cell, on an ideal slab, and a missing molecule repeats in every cell. A real layer has a range of gaps, and boundaries and dirt, and can spread aside to make room. A co-reactant can also change it, as by hydrolysing a silane's remaining ligands. So these numbers don't say whether a real film grows. No barrier in a layer has been checked against a measurement.", "Forty cases on layers were searched again, from another seed and with twice the effort. In r²SCAN+rVV10, 76 bound states moved by 0.06 eV on average (5% of the binding), and three were lower by 0.2 to 0.9 eV. 126 reactions' tops moved by 0.15 eV (13% of their mean distance from the gas's level): 12 were lower by 0.2 to 1.3 eV, and 14 higher by 0.2 to 1.0. So the fastest rate at 250 °C moved over a hundredfold on 17 of 75 faces. Both searches share their potentials and their rules for sites, and can miss the same path.", "Outside the rates, energies are electronic ones, extrapolated to no smearing, with no zero-point, thermal or entropy terms and no spin–orbit coupling. They hold for this slab and coverage, and the slab's size wasn't varied for this case.", "These are calculated steps on ideal slabs, and no forecast of whether or where a film grows, even where the methods agree. A rule that we built on such steps called 22 of 50 published cases of selective deposition rightly (44%), where always saying “no selectivity” gets 25.", "The Si₃N₄ slab isn't in its lowest form. The values here count from the slab as it was prepared, unless they say otherwise."], "doubts": ["This is one patch of 1.2 nm² of one glass, whose sites differ from each other and from other patches'. Its top has tetrahedra that share an edge, which may be unusually reactive."], "on_the_full_layer": {"the_layer_alone": {"room_above_the_roomiest_site_Å": 2.6, "gap_eV": {"r²SCAN+rVV10": 3.98, "HSE06-D3(BJ)": 4.85}, "band_edges_from_the_vacuum_eV": {"r²SCAN+rVV10": {"highest_filled": -5.07, "lowest_empty": -1.09}, "HSE06-D3(BJ)": {"highest_filled": -5.71, "lowest_empty": -0.86}}, "dipole_e_Å": 0.11}, "binding": {"value": {"quantity": "adsorption energy of the whole precursor, which is negative where it binds", "eV": {"r²SCAN+rVV10": -0.56, "HSE06-D3(BJ)": -0.66, "optB88-vdW": -0.67, "rev-vdW-DF2": -0.45}, "agreement": "The slab's 4 methods with dispersion agree on the sign, and span 0.22 eV, or 39% of r²SCAN+rVV10's value."}, "held_by": "no bond or hydrogen bond, going by distances", "shortest_distances_Å": {"its Mo to an inhibitor's Cl": 3.39}, "height_of_its_Mo_above_the_undisturbed_layer's_highest_heavy_atom_Å": -0.5, "bader_charge_of_the_bound_molecule_e": -0.02}, "reactions": [{"sort": "exchange of its Cl with the face's N–H", "equation": "N–H* + MoO₂Cl₂ → N–MoO₂Cl* + HCl"}, {"sort": "an attack across the Si–N bond that anchors the inhibitor", "equation": "N–[C₃H₇Cl₂Si]* + MoO₂Cl₂ → N–MoOCl₂(O[C₃H₇Cl₂Si])*", "outcome": "DFT converged a saddle, which in the learned potential leads from the whole precursor to the products. The top of the way in is no saddle, but a structure with the precursor's bonds to the surface held as at the start of the learned potential's path, which was the highest point on its way in.", "values": [{"quantity": "energy of the saddle, from the layer and the gas apart", "eV": {"r²SCAN+rVV10": 1.68, "HSE06-D3(BJ)": 1.76, "optB88-vdW": 1.65, "rev-vdW-DF2": 1.8}, "agreement": "The slab's 4 methods with dispersion agree on the sign, and span 0.15 eV, or 9% of r²SCAN+rVV10's value."}, {"quantity": "barrier, from the bound precursor to the saddle", "eV": {"r²SCAN+rVV10": 2.23, "HSE06-D3(BJ)": 2.42, "optB88-vdW": 2.33, "rev-vdW-DF2": 2.25}, "agreement": "The slab's 4 methods with dispersion span 0.19 eV, or 9% of r²SCAN+rVV10's value."}, {"quantity": "reaction energy with all the products on the surface, from the layer and the gas apart", "eV": {"r²SCAN+rVV10": -0.26, "HSE06-D3(BJ)": -0.28, "optB88-vdW": -0.29, "rev-vdW-DF2": -0.06}, "agreement": "The slab's 4 methods with dispersion agree on the sign, and span 0.23 eV, or 88% of r²SCAN+rVV10's value."}], "states": [{"state": "the top of the way in", "energy_eV": 1.66, "height_of_its_Mo_above_the_undisturbed_layer's_highest_heavy_atom_Å": -3.3}, {"state": "the reaction's top", "energy_eV": 1.68, "lengths_Å": {"Si103–O143": 1.68, "Mo142–N72": 2.14, "Si103–N72": 2.3}, "height_of_its_Mo_above_the_undisturbed_layer's_highest_heavy_atom_Å": -3.8, "bonded_neighbours_Å": {"N72": "Si69 1.81, Si59 1.83, Si103 2.30, Mo142 2.14", "Si103": "O143 1.68, C106 1.87, Cl115 2.09, Cl114 2.17, N72 2.30", "Mo142": "O144 1.68, O143 1.87, N72 2.14, N95 2.25, Cl145 2.34, Cl146 2.37", "O143": "Si103 1.68, Mo142 1.87"}, "bader_charges_e": {"N72": -2.06, "Si103": 2.97, "Mo142": 2.54, "O143": -1.3}, "gap_eV": {"r²SCAN+rVV10": 0.83, "HSE06-D3(BJ)": 1.66}, "dipole_e_Å": -0.49}, {"state": "the products on the surface", "energy_eV": -0.26, "lengths_Å": {"Si103–O143": 1.62, "Mo142–N72": 1.89, "Si103–N72": 3.89}, "height_of_its_Mo_above_the_undisturbed_layer's_highest_heavy_atom_Å": -3.5, "bonded_neighbours_Å": {"N72": "Si59 1.79, Si69 1.80, Mo142 1.89", "Si103": "O143 1.62, C106 1.85, Cl115 2.04, Cl114 2.07", "Mo142": "O144 1.68, O143 1.87, N72 1.89, Cl145 2.40, Cl146 2.41", "O143": "Si103 1.62, Mo142 1.87"}, "bader_charges_e": {"N72": -1.83, "Si103": 3.06, "Mo142": 2.56, "O143": -1.36}, "gap_eV": {"r²SCAN+rVV10": 1.53, "HSE06-D3(BJ)": 2.37}, "dipole_e_Å": -0.24}]}], "rates": {"celsius": [250, 400, 550], "gas_pressure_Pa": 10, "log10_collisions_with_a_site_per_second": [4.2, 4.2, 4.1], "the_whole_molecule": {"vibrations": "estimated", "entropy_of_adsorption_J_per_mol_K_at_400_C_and_1_bar": -163, "desorption": {"log10_rate_constant_per_second": {"r²SCAN+rVV10": [12.4, "at once", "at once"], "rev-vdW-DF2": ["at once", "at once", "at once"], "optB88-vdW": [11.3, 12.5, 13.2], "HSE06-D3(BJ)": [11.5, 12.6, "at once"]}}, "log10_share_of_sites_taken_if_it_did_not_react": {"r²SCAN+rVV10": [-8.2, -9.2, -9.8], "rev-vdW-DF2": [-9.3, -10.0, -10.5], "optB88-vdW": [-7.1, -8.3, -9.1], "HSE06-D3(BJ)": [-7.3, -8.4, -9.2], "spread": [2.2, 1.7, 1.4]}}, "reactions": [{"equation": "N–H* + MoO₂Cl₂ → N–MoO₂Cl* + HCl"}, {"equation": "N–[C₃H₇Cl₂Si]* + MoO₂Cl₂ → N–MoOCl₂(O[C₃H₇Cl₂Si])*, where the inhibitor's group is in square brackets", "note": "By r²SCAN+rVV10 at 550 °C its product mostly falls back, so its rate rests on the assumed further step, and would be higher if that is quicker.", "vibrations": "estimated", "over_its_transition_state_from_the_bound_molecule": {"log10_prefactor_per_second_at_400_C": 12.4, "log10_rate_constant_per_second": {"r²SCAN+rVV10": [-9.7, -4.8, -1.7], "rev-vdW-DF2": [-10.3, -5.3, -2.0], "optB88-vdW": [-10.9, -5.7, -2.4], "HSE06-D3(BJ)": [-11.5, -6.2, -2.8], "spread": [1.8, 1.4, 1.1]}}, "log10_rate_per_site_per_second_if_it_were_the_only_reaction": {"r²SCAN+rVV10": [-17.9, -14.0, -12.5], "rev-vdW-DF2": [-19.6, -15.3, -13.7], "optB88-vdW": [-18.0, -14.1, -12.3], "HSE06-D3(BJ)": [-18.7, -14.6, -12.5], "spread": [1.7, 1.3, 1.4]}}]}}, "on_the_layer_with_one_molecule_missing": {"doubts": ["Some of these results are doubtful; see the notes after them."], "the_layer_alone": {"room_above_the_roomiest_site_Å": 3.7, "gap_eV": {"r²SCAN+rVV10": 3.99, "HSE06-D3(BJ)": 4.87}, "band_edges_from_the_vacuum_eV": {"r²SCAN+rVV10": {"highest_filled": -5.28, "lowest_empty": -1.29}, "HSE06-D3(BJ)": {"highest_filled": -5.92, "lowest_empty": -1.05}}, "dipole_e_Å": -0.01}, "binding": {"value": {"quantity": "adsorption energy of the whole precursor, which is negative where it binds", "eV": {"r²SCAN+rVV10": -0.62, "HSE06-D3(BJ)": -0.71, "optB88-vdW": -0.71, "rev-vdW-DF2": -0.48}, "agreement": "The slab's 4 methods with dispersion agree on the sign, and span 0.23 eV, or 37% of r²SCAN+rVV10's value."}, "held_by": "hydrogen bonding of its O to the face's H", "shortest_distances_Å": {"its O to the face's H": 2.23}, "height_of_its_Mo_above_the_undisturbed_layer's_highest_heavy_atom_Å": 0.1, "bader_charge_of_the_bound_molecule_e": -0.03}, "reactions": [{"sort": "exchange of its Cl with the face's N–H", "equation": "N–H* + MoO₂Cl₂ → N–MoO₂Cl* + HCl"}, {"sort": "an attack across the Si–N bond that anchors the inhibitor", "equation": "N–[C₃H₇Cl₂Si]* + MoO₂Cl₂ → N–MoOCl₂(O[C₃H₇Cl₂Si])*", "outcome": "DFT converged a saddle. On the way in between the inhibitors, the potential found no hump that lay above both its own top of the reaction and a level 1.1 eV under the gas.", "doubts": ["Some of these results are doubtful; see the notes after them."], "values": [{"quantity": "energy of the saddle, from the layer and the gas apart", "eV": {"r²SCAN+rVV10": 1.32, "HSE06-D3(BJ)": 1.21, "optB88-vdW": 1.34, "rev-vdW-DF2": 1.45}, "agreement": "The slab's 4 methods with dispersion agree on the sign, and span 0.24 eV, or 18% of r²SCAN+rVV10's value."}, {"quantity": "barrier, from the bound precursor to the saddle", "eV": {"r²SCAN+rVV10": 1.94, "HSE06-D3(BJ)": 1.93, "optB88-vdW": 2.05, "rev-vdW-DF2": 1.93}, "agreement": "The slab's 4 methods with dispersion span 0.12 eV, or 6% of r²SCAN+rVV10's value."}, {"quantity": "reaction energy with all the products on the surface, from the layer and the gas apart", "eV": {"r²SCAN+rVV10": -0.52, "HSE06-D3(BJ)": -0.59, "optB88-vdW": -0.45, "rev-vdW-DF2": -0.34}, "agreement": "The slab's 4 methods with dispersion agree on the sign, and span 0.25 eV, or 48% of r²SCAN+rVV10's value."}], "notes": ["HSE06-D3(BJ)'s values are less sure, since the program warned of the products on the surface (dispersion reference change)."], "states": [{"state": "the reaction's top", "energy_eV": 1.32, "lengths_Å": {"Si117–O131": 1.98, "Mo130–N93": 2.8, "Si117–N93": 1.82}, "height_of_its_Mo_above_the_undisturbed_layer's_highest_heavy_atom_Å": -1.7, "bonded_neighbours_Å": {"N93": "H94 1.02, Si62 1.76, Si117 1.82", "Si117": "N93 1.82, C120 1.86, O131 1.98, Cl129 2.13, Cl128 2.16", "Mo130": "O132 1.70, O131 1.76, N90 2.15, Cl134 2.26, Cl133 2.43", "O131": "Mo130 1.76, Si117 1.98"}, "bader_charges_e": {"N93": -1.88, "Si117": 3.01, "Mo130": 2.5, "O131": -1.04}, "gap_eV": {"r²SCAN+rVV10": 1.22, "HSE06-D3(BJ)": 2.17}, "dipole_e_Å": -0.6}, {"state": "the products on the surface", "energy_eV": -0.52, "lengths_Å": {"Si117–O131": 1.64, "Mo130–N93": 1.98, "Si117–N93": 3.78}, "height_of_its_Mo_above_the_undisturbed_layer's_highest_heavy_atom_Å": -2.1, "bonded_neighbours_Å": {"N93": "H94 1.02, Si62 1.74, Mo130 1.98", "Si117": "O131 1.64, C120 1.85, Cl129 2.03, Cl128 2.06", "Mo130": "O132 1.69, O131 1.87, N93 1.98, N90 2.19, Cl134 2.34, Cl133 2.61", "O131": "Si117 1.64, Mo130 1.87"}, "bader_charges_e": {"N93": -1.59, "Si117": 3.06, "Mo130": 2.62, "O131": -1.34}, "gap_eV": {"r²SCAN+rVV10": 0.63, "HSE06-D3(BJ)": 1.52}, "dipole_e_Å": -0.27}], "notes_on_the_results": {"doubts": ["Its saddle wasn't followed down to the reactants and the products."]}}, {"sort": "exchange of its Cl with the face's N–H, at another place", "equation": "N–H* + MoO₂Cl₂ → N–MoO₂Cl* + HCl"}], "rates": {"celsius": [250, 400, 550], "gas_pressure_Pa": 10, "log10_collisions_with_a_site_per_second": [4.2, 4.2, 4.1], "the_whole_molecule": {"vibrations": "estimated", "entropy_of_adsorption_J_per_mol_K_at_400_C_and_1_bar": -163, "desorption": {"log10_prefactor_per_second_at_400_C": 16.4, "arrhenius_activation_energy_eV_at_400_C": {"r²SCAN+rVV10": 0.47, "optB88-vdW": 0.56, "HSE06-D3(BJ)": 0.57}, "log10_rate_constant_per_second": {"r²SCAN+rVV10": [11.8, 12.9, "at once"], "rev-vdW-DF2": ["at once", "at once", "at once"], "optB88-vdW": [11.0, 12.2, 13.0], "HSE06-D3(BJ)": [10.9, 12.2, 12.9]}}, "log10_share_of_sites_taken_if_it_did_not_react": {"r²SCAN+rVV10": [-7.6, -8.7, -9.4], "rev-vdW-DF2": [-9.0, -9.8, -10.2], "optB88-vdW": [-6.8, -8.1, -8.9], "HSE06-D3(BJ)": [-6.7, -8.0, -8.8], "spread": [2.3, 1.8, 1.4]}}, "reactions": [{"equation": "N–H* + MoO₂Cl₂ → N–MoO₂Cl* + HCl"}, {"equation": "N–[C₃H₇Cl₂Si]* + MoO₂Cl₂ → N–MoOCl₂(O[C₃H₇Cl₂Si])*, where the inhibitor's group is in square brackets", "note": "By r²SCAN+rVV10 at 550 °C its product mostly falls back, so its rate rests on the assumed further step, and would be higher if that is quicker.", "vibrations": "estimated", "over_its_transition_state_from_the_bound_molecule": {"log10_prefactor_per_second_at_400_C": 12.4, "log10_rate_constant_per_second": {"r²SCAN+rVV10": [-6.9, -2.6, 0.1], "rev-vdW-DF2": [-6.8, -2.5, 0.2], "optB88-vdW": [-7.9, -3.4, -0.5], "HSE06-D3(BJ)": [-6.7, -2.5, 0.2], "spread": [1.2, 0.9, 0.7]}}, "log10_rate_per_site_per_second_if_it_were_the_only_reaction": {"r²SCAN+rVV10": [-14.5, -11.4, -10.9], "rev-vdW-DF2": [-15.8, -12.4, -12.0], "optB88-vdW": [-14.7, -11.6, -11.3], "HSE06-D3(BJ)": [-13.5, -10.6, -10.4], "spread": [2.3, 1.8, 1.6]}}, {"equation": "N–H* + MoO₂Cl₂ → N–MoO₂Cl* + HCl, at another place", "note": "A constrained structure stands in for its transition state, so its rate is rough.", "vibrations": "estimated", "over_its_transition_state_from_the_bound_molecule": {"log10_prefactor_per_second_at_400_C": 12.4, "arrhenius_activation_energy_eV_at_400_C": {"r²SCAN+rVV10": 0.9, "rev-vdW-DF2": 1.0, "optB88-vdW": 1.08, "HSE06-D3(BJ)": 0.83}, "log10_rate_constant_per_second": {"r²SCAN+rVV10": [3.7, 5.6, 6.9], "rev-vdW-DF2": [2.7, 4.9, 6.2], "optB88-vdW": [1.9, 4.2, 5.7], "HSE06-D3(BJ)": [4.4, 6.2, 7.3], "spread": [2.5, 2.0, 1.6]}}, "log10_chance_that_a_colliding_molecule_reacts_before_it_leaves": {"r²SCAN+rVV10": [-8.2, -7.3, -6.7], "rev-vdW-DF2": [-10.4, -9.1, -8.1], "optB88-vdW": [-9.1, -8.0, -7.3], "HSE06-D3(BJ)": [-6.5, -6.0, -5.6], "spread": [3.9, 3.1, 2.5]}, "log10_rate_per_site_per_second_if_it_were_the_only_reaction": {"r²SCAN+rVV10": [-3.9, -3.1, -2.6], "rev-vdW-DF2": [-6.2, -4.9, -4.0], "optB88-vdW": [-4.9, -3.8, -3.1], "HSE06-D3(BJ)": [-2.3, -1.9, -1.5], "spread": [3.9, 3.0, 2.5]}}]}, "notes_on_the_results": {"doubts": ["D3's coefficients for Mo switch near these structures, by a step of about 0.12 eV for each such atom, so HSE06-D3(BJ)'s values are less sure."]}}, "run_times": ["annealing of the layer with the learned potential PET-MAD and D3(BJ), 2 runs (129 to 141 atoms): 452 to 609 s each on 16 vCPUs (AMD EPYC, Intel Xeon).", "search for the precursor's poses on the layer with the learned potential PET-MAD and D3(BJ), 2 runs (134 to 146 atoms): 682 to 830 s each on 16 vCPUs (AMD EPYC, Intel Xeon).", "search for the precursor's reaction in the layer with the learned potential PET-MAD and D3(BJ), 5 runs (134 to 146 atoms): 2,662 to 3,457 s each on 16 vCPUs (AMD EPYC, Intel Xeon).", "r²SCAN+rVV10 relaxation of a molecule in the DFT code, with the learned potential PET-MAD choosing the steps, 2 runs (2 to 5 atoms): 15 to 22 s each on 8 vCPUs (AMD EPYC).", "r²SCAN+rVV10 single point of a molecule in the DFT code, with a search for lower electronic states, 2 runs (2 to 5 atoms): 16 to 33 s each on 8 vCPUs (AMD EPYC).", "r²SCAN+rVV10 relaxation, with the learned potential PET-MAD choosing the steps, 22 runs (129 to 146 atoms): 17 to 165 s each on 16 vCPUs (AMD EPYC, Intel Xeon).", "anneals by molecular dynamics, and relaxations with a learned potential, and not DFT, 8 runs (134 to 146 atoms): 36 to 185 s each on one shared H100.", "r²SCAN+rVV10 single point, with a search for lower electronic states, 16 runs (129 to 146 atoms): 64 to 290 s each on 16 vCPUs (AMD EPYC, Intel Xeon).", "r²SCAN+rVV10 held relaxation, with the learned potential PET-MAD choosing the steps, 3 runs (146 atoms): 45 to 412 s each on 16 vCPUs (AMD EPYC, Intel Xeon).", "r²SCAN+rVV10 search for a saddle in the DFT code, with the learned potential PET-MAD choosing the steps, 6 runs (134 to 146 atoms): 59 to 844 s each on 16 vCPUs (AMD EPYC, Intel Xeon).", "rev-vdW-DF2 single point, with a search for lower electronic states, 2 runs (129 to 141 atoms): 35 to 49 s each on 16 vCPUs (AMD EPYC).", "optB88-vdW single point, with a search for lower electronic states, 2 runs (129 to 141 atoms): 35 to 80 s each on 16 vCPUs (AMD EPYC).", "HSE06-D3(BJ) single point, with a search for lower electronic states, 2 runs (129 to 141 atoms): 177 to 879 s each on 16 vCPUs (Intel Xeon).", "rev-vdW-DF2 single point of a molecule in the DFT code, with a search for lower electronic states, 2 runs (2 to 5 atoms): 15 to 16 s each on 8 vCPUs (AMD EPYC).", "optB88-vdW single point of a molecule in the DFT code, with a search for lower electronic states, 2 runs (2 to 5 atoms): 11 to 15 s each on 8 vCPUs (AMD EPYC).", "HSE06-D3(BJ) single point of a molecule in the DFT code, with a search for lower electronic states, 2 runs (2 to 5 atoms): 14 to 23 s each on 8 vCPUs (AMD EPYC).", "rev-vdW-DF2 single points on 6 structures in the DFT code, with a search for lower electronic states, 2 runs (134 to 146 atoms): 240 to 575 s each on 16 vCPUs (AMD EPYC, Intel Xeon).", "optB88-vdW single points on 6 structures in the DFT code, with a search for lower electronic states, 2 runs (134 to 146 atoms): 363 to 866 s each on 16 vCPUs (Intel Xeon).", "HSE06-D3(BJ) single points on 6 structures in the DFT code, with a search for lower electronic states, 2 runs (134 to 146 atoms): 1,075 to 2,750 s each on 16 vCPUs (AMD EPYC, Intel Xeon).", "r²SCAN+rVV10 force constants by finite differences in the DFT code, 2 runs (129 to 134 atoms): 275 to 653 s each on 16 vCPUs (Intel Xeon).", "r²SCAN+rVV10 force constants by finite differences in the DFT code (5 atoms): 143 s on 8 vCPUs (AMD EPYC).", "rev-vdW-DF2 single points on 8 structures in the DFT code, with a search for lower electronic states (134 atoms): 565 s on 16 vCPUs (Intel Xeon).", "optB88-vdW single points on 8 structures in the DFT code, with a search for lower electronic states (134 atoms): 798 s on 16 vCPUs (Intel Xeon).", "HSE06-D3(BJ) single points on 8 structures in the DFT code, with a search for lower electronic states (134 atoms): 2,283 s on 16 vCPUs (Intel Xeon)."]}